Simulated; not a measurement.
{"material": "Au(111) on Al₂O₃(01−12) (corundum structure)", "family": "metal films on oxides and halides", "design": {"metal": "Au(111)", "substrate": "Al2O3(01-12)"}, "interface": "Au(111) on Al₂O₃(01−12) (corundum structure)", "metal_structure": "fcc", "model": "A clean film on a clean face, at 0 K. It is strained to a common cell with at least six of its atoms to a layer, and never to a smaller one or a multiple of that, even where the two lattices match, so it usually meets the face at many different sites. The work of adhesion is the work to part them, or twice the metal's surface energy if that is less. The contact angle follows from it by the Young–Dupré equation.", "method": "r²SCAN+rVV10 with PAW at 450 eV, in the DFT code. The learned potential PET-MAD searched for the face's reconstruction and the film's placing, and DFT relaxed the lowest that it found, with the ceramic's lower half held and the film's outer layers rigid. There is no dipole correction. Each material's crystal and surface energy, and an insulator's band edges, were calculated once beforehand, and aren't among this design's timed runs.", "check_against_measurements": {"summary": "The work of adhesion was compared with published wetting, mostly read at second hand (Harding 1970, Ogino 1973, Li 1992, Gladkikh 2015, and others). Nearly all is of liquid drops, whose works were divided by 0.78, the median ratio of the liquids' measured tensions to the calculated surface energies. On 46 pairs, changes were 0.73 J/m² off, against 0.84 for predicting none, but changes of substrate alone were no better than predicting none, and Fe, Co and Ni on silica came out about 1 J/m² too low. So the least change is supported only for a change of metal. A single contact angle, fitted to all pairs, does better, at 0.60. Pairs that reacted in the laboratory were left out, though some are allowed here, such as Ti on MgO. The angle was not scored, and the height and the barrier are unchecked. Three pairs that were found later, on Y₂O₃ and BaTiO₃, were missed by 0.4 to 0.6 J/m², and leave those figures nearly as they are. Only 16 of the listed crystals were compared, so the rest are unchecked, as are films of Sb, Bi and compounds.", "properties": {"work of adhesion": {"bar": "missed, with an error in a change of 0.73 J/m² where at most 0.45 was allowed, and 73% of signs right where 80% were needed", "least_change_taken_as_resolved": "0.8 J/m²"}}, "failed": {"a work of adhesion's change between two substrates": "an error in a change of 0.68 J/m², against a bar of 0.45 and 0.60 for predicting no change"}}, "work_of_adhesion_J_per_m2": 0.88, "work_to_part_J_per_m2": 0.88, "work_to_part_before_sides_relax_J_per_m2": 1.01, "work_to_part_by_PET_MAD_J_per_m2": 0.3, "given_back_as_sides_relax_J_per_m2": {"film": 0.01, "ceramic": 0.11}, "contact_angle_degrees": 106, "metal_surface_energy_J_per_m2": 1.22, "ceramic_surface_energy_mean_of_both_faces_J_per_m2": 2.17, "first_layer_above_highest_ceramic_atom_angstrom": 2.36, "first_layer_to_nearest_ceramic_atom": {"Au–O": {"least_angstrom": 2.41, "mean_angstrom": 2.77, "film_atoms": 10, "film_atoms_near_the_least": 6, "near_means_within_angstrom": 0.35}, "Au–Al": {"least_angstrom": 2.77, "mean_angstrom": 3.06, "film_atoms": 10, "film_atoms_near_the_least": 6, "near_means_within_angstrom": 0.35}}, "in_the_top_angstrom_of_a_cell_of_the_bare_face": "4 O and 2 Al", "area_angstrom2": 73.0, "film_principal_strains": [0.0197, -0.0166], "angle_as_laid_between_film_shortest_in_plane_bond_and_face_shortest_repeat_degrees": 0.0, "k_mesh": [5, 2, 1], "electron_barrier_with_HSE06_edges_eV": 4.73, "ceramic_HSE06_gap_on_its_mesh_eV": 8.16, "barrier_range_over_the_middle_atoms_eV": 0.14, "barrier_definition": "The bulk's HSE06 conduction edge, lined up on the electrostatic potential at the slab's middle atoms, less the slab's r²SCAN+rVV10 Fermi level. The range is the span of those atoms' line-ups. That span is between single sites of a thin, relaxed slab, and isn't the mean's error. In 173 test designs the innermost atoms alone moved the mean by at most about 0.25 eV.", "bulk_HSE06_and_r2SCAN_edges_seconds_on_16_CPUs": 27, "structure_relaxed_by_PET_MAD": {"cell_angstrom": [[0.0, 5.12, 0.0], [-14.256, 0.0, 0.0], [0.0, 0.0, 29.687]], "elements": ["O", "O", "O", "O", "O", "O", "Al", "Al", "Al", "Al", "Al", "Al", "O", "O", "O", "O", "O", "O", "Al", "Al", "Al", "Al", "Al", "Al", "O", "O", "O", "O", "O", "O", "O", "O", "O", "O", "O", "O", "Al", "Al", "Al", "Al", "Al", "Al", "O", "O", "O", "O", "O", "O", "Al", "Al", "Al", "Al", "Al", "Al", "O", "O", "O", "O", "O", "O", "O", "O", "O", "O", "O", "O", "Al", "Al", "Al", "Al", "Al", "Al", "O", "O", "O", "O", "O", "O", "Al", "Al", "Al", "Al", "Al", "Al", "O", "O", "O", "O", "O", "O", "Au", "Au", "Au", "Au", "Au", "Au", "Au", "Au", "Au", "Au", "Au", "Au", "Au", "Au", "Au", "Au", "Au", "Au", "Au", "Au", "Au", "Au", "Au", "Au", "Au", "Au", "Au", "Au", "Au", "Au", "Au", "Au", "Au", "Au", "Au", "Au", "Au", "Au", "Au", "Au"], "positions_angstrom": [[-7.894, 4.013, 5.5], [-3.142, 4.013, 5.5], [-12.646, 4.013, 5.5], [-8.739, 1.453, 5.5], [-3.987, 1.453, 5.5], [-13.491, 1.453, 5.5], [-7.263, 0.559, 5.905], [-2.511, 0.559, 5.905], [-12.015, 0.559, 5.905], [-9.37, 3.12, 5.905], [-4.618, 3.12, 5.905], [-14.122, 3.12, 5.905], [-5.682, 4.595, 6.42], [-0.93, 4.595, 6.42], [-10.434, 4.595, 6.42], [-6.199, 2.035, 6.42], [-1.447, 2.035, 6.42], [-10.951, 2.035, 6.42], [-7.113, 3.477, 7.186], [-2.361, 3.477, 7.186], [-11.865, 3.477, 7.186], [-9.52, 0.916, 7.186], [-4.768, 0.916, 7.186], [-0.016, 0.916, 7.186], [-7.862, 0.176, 7.635], [-3.11, 0.176, 7.635], [-12.614, 0.176, 7.635], [-8.772, 2.736, 7.635], [-4.019, 2.736, 7.635], [-13.524, 2.736, 7.635], [-5.49, 1.002, 8.912], [-0.738, 1.002, 8.912], [-10.242, 1.002, 8.912], [-6.391, 3.562, 8.912], [-1.639, 3.562, 8.912], [-11.143, 3.562, 8.912], [-9.502, 2.791, 9.304], [-4.75, 2.791, 9.304], [-14.254, 2.791, 9.304], [-7.13, 0.23, 9.304], [-2.378, 0.23, 9.304], [-11.882, 0.23, 9.304], [-8.048, 1.672, 9.998], [-3.296, 1.672, 9.998], [-12.8, 1.672, 9.998], [-8.584, 4.233, 9.998], [-3.832, 4.233, 9.998], [-13.336, 4.233, 9.998], [-9.498, 0.556, 10.715], [-4.756, 0.553, 10.704], [-14.254, 0.554, 10.693], [-7.135, 3.116, 10.714], [-2.378, 3.114, 10.692], [-11.877, 3.113, 10.706], [-5.491, 2.343, 11.085], [-0.731, 2.348, 11.074], [-10.234, 2.343, 11.091], [-6.398, 4.903, 11.09], [-1.643, 4.908, 11.073], [-11.141, 4.902, 11.086], [-7.851, 3.176, 12.404], [-3.108, 3.176, 12.363], [-12.594, 3.176, 12.389], [-8.782, 0.616, 12.405], [-4.038, 0.615, 12.384], [-13.523, 0.617, 12.365], [-7.125, 4.988, 12.823], [-2.39, 4.997, 12.785], [-11.872, 4.981, 12.811], [-9.509, 2.427, 12.826], [-4.76, 2.422, 12.808], [0.012, 2.438, 12.787], [-5.678, 3.86, 13.584], [-0.93, 3.861, 13.542], [-10.444, 3.859, 13.593], [-6.189, 1.299, 13.59], [-1.448, 1.3, 13.542], [-10.954, 1.3, 13.588], [-7.192, 2.779, 14.188], [-2.448, 2.786, 14.098], [-11.976, 2.776, 14.199], [-9.438, 0.218, 14.192], [-4.655, 0.216, 14.188], [-14.187, 0.226, 14.096], [-7.899, 4.463, 14.519], [-3.115, 4.458, 14.479], [-12.688, 4.464, 14.493], [-8.729, 1.904, 14.519], [-3.95, 1.903, 14.487], [-13.522, 1.899, 14.482], [-11.772, 7.458, 16.972], [-10.388, 4.903, 16.941], [-14.693, 7.409, 16.965], [-13.236, 4.858, 17.033], [-17.542, 7.42, 17.038], [-16.09, 4.848, 16.971], [-20.401, 7.47, 16.935], [-19.016, 4.901, 16.986], [-23.248, 7.44, 17.009], [-21.797, 4.883, 17.004], [-11.822, 3.975, 19.428], [-10.398, 6.526, 19.429], [-14.679, 3.965, 19.392], [-13.243, 6.536, 19.397], [-17.541, 3.982, 19.402], [-16.102, 6.529, 19.394], [-20.39, 3.967, 19.427], [-18.963, 6.541, 19.427], [-23.234, 3.957, 19.398], [-21.808, 6.517, 19.396], [-11.831, 5.638, 21.82], [-10.405, 3.078, 21.82], [-14.682, 5.638, 21.82], [-13.256, 3.078, 21.82], [-17.533, 5.638, 21.82], [-16.108, 3.078, 21.82], [-20.385, 5.638, 21.82], [-18.959, 3.078, 21.82], [-23.236, 5.638, 21.82], [-21.81, 3.078, 21.82], [-11.831, 7.345, 24.187], [-10.405, 4.785, 24.187], [-14.682, 7.345, 24.187], [-13.256, 4.785, 24.187], [-17.533, 7.345, 24.187], [-16.108, 4.785, 24.187], [-20.385, 7.345, 24.187], [-18.959, 4.785, 24.187], [-23.236, 7.345, 24.187], [-21.81, 4.785, 24.187]]}, "structure_relaxed_by_DFT": {"cell_angstrom": [[0.0, 5.12, 0.0], [-14.256, 0.0, 0.0], [0.0, 0.0, 29.687]], "elements": ["O", "O", "O", "O", "O", "O", "Al", "Al", "Al", "Al", "Al", "Al", "O", "O", "O", "O", "O", "O", "Al", "Al", "Al", "Al", "Al", "Al", "O", "O", "O", "O", "O", "O", "O", "O", "O", "O", "O", "O", "Al", "Al", "Al", "Al", "Al", "Al", "O", "O", "O", "O", "O", "O", "Al", "Al", "Al", "Al", "Al", "Al", "O", "O", "O", "O", "O", "O", "O", "O", "O", "O", "O", "O", "Al", "Al", "Al", "Al", "Al", "Al", "O", "O", "O", "O", "O", "O", "Al", "Al", "Al", "Al", "Al", "Al", "O", "O", "O", "O", "O", "O", "Au", "Au", "Au", "Au", "Au", "Au", "Au", "Au", "Au", "Au", "Au", "Au", "Au", "Au", "Au", "Au", "Au", "Au", "Au", "Au", "Au", "Au", "Au", "Au", "Au", "Au", "Au", "Au", "Au", "Au", "Au", "Au", "Au", "Au", "Au", "Au", "Au", "Au", "Au", "Au"], "positions_angstrom": [[-7.894, 4.013, 5.5], [-3.142, 4.013, 5.5], [-12.646, 4.013, 5.5], [-8.739, 1.453, 5.5], [-3.987, 1.453, 5.5], [-13.491, 1.453, 5.5], [-7.263, 0.559, 5.905], [-2.511, 0.559, 5.905], [-12.015, 0.559, 5.905], [-9.37, 3.12, 5.905], [-4.618, 3.12, 5.905], [-14.122, 3.12, 5.905], [-5.682, 4.595, 6.42], [-0.93, 4.595, 6.42], [-10.434, 4.595, 6.42], [-6.199, 2.035, 6.42], [-1.447, 2.035, 6.42], [-10.951, 2.035, 6.42], [-7.113, 3.477, 7.186], [-2.361, 3.477, 7.186], [-11.865, 3.477, 7.186], [-9.52, 0.916, 7.186], [-4.768, 0.916, 7.186], [-0.016, 0.916, 7.186], [-7.862, 0.176, 7.635], [-3.11, 0.176, 7.635], [-12.614, 0.176, 7.635], [-8.772, 2.736, 7.635], [-4.019, 2.736, 7.635], [-13.524, 2.736, 7.635], [-5.49, 1.002, 8.912], [-0.738, 1.002, 8.912], [-10.242, 1.002, 8.912], [-6.391, 3.562, 8.912], [-1.639, 3.562, 8.912], [-11.143, 3.562, 8.912], [-9.502, 2.791, 9.304], [-4.75, 2.791, 9.304], [-14.254, 2.791, 9.304], [-7.13, 0.23, 9.304], [-2.378, 0.23, 9.304], [-11.882, 0.23, 9.304], [-8.048, 1.672, 9.998], [-3.296, 1.672, 9.998], [-12.8, 1.672, 9.998], [-8.584, 4.233, 9.998], [-3.832, 4.233, 9.998], [-13.336, 4.233, 9.998], [-9.5, 0.555, 10.702], [-4.754, 0.554, 10.695], [-14.254, 0.554, 10.685], [-7.132, 3.116, 10.701], [-2.377, 3.114, 10.684], [-11.879, 3.114, 10.696], [-5.49, 2.344, 11.08], [-0.734, 2.347, 11.07], [-10.236, 2.345, 11.084], [-6.397, 4.905, 11.082], [-1.642, 4.908, 11.07], [-11.143, 4.904, 11.081], [-7.849, 3.178, 12.392], [-3.104, 3.179, 12.359], [-12.596, 3.178, 12.38], [-8.784, 0.618, 12.393], [-4.036, 0.617, 12.376], [-13.528, 0.619, 12.362], [-7.124, 4.991, 12.802], [-2.385, 4.996, 12.773], [-11.878, 4.986, 12.796], [-9.508, 2.43, 12.804], [-4.753, 2.426, 12.792], [0.009, 2.436, 12.774], [-5.675, 3.864, 13.566], [-0.928, 3.864, 13.53], [-10.443, 3.862, 13.574], [-6.189, 1.301, 13.57], [-1.448, 1.305, 13.529], [-10.956, 1.304, 13.57], [-7.185, 2.783, 14.164], [-2.443, 2.792, 14.096], [-11.972, 2.783, 14.176], [-9.443, 0.222, 14.171], [-4.658, 0.224, 14.169], [-14.193, 0.23, 14.097], [-7.897, 4.475, 14.497], [-3.111, 4.475, 14.469], [-12.682, 4.475, 14.481], [-8.728, 1.914, 14.498], [-3.954, 1.915, 14.477], [-13.523, 1.914, 14.473], [-11.777, 7.427, 16.898], [-10.395, 4.888, 16.826], [-14.697, 7.398, 16.797], [-13.242, 4.826, 16.905], [-17.537, 7.388, 16.907], [-16.088, 4.84, 16.792], [-20.399, 7.445, 16.82], [-19.013, 4.864, 16.904], [-23.257, 7.431, 16.857], [-21.789, 4.871, 16.849], [-11.834, 3.957, 19.258], [-10.392, 6.497, 19.257], [-14.684, 3.949, 19.202], [-13.252, 6.522, 19.22], [-17.535, 3.965, 19.222], [-16.101, 6.51, 19.205], [-20.397, 3.937, 19.254], [-18.954, 6.522, 19.256], [-23.231, 3.936, 19.211], [-21.814, 6.495, 19.21], [-11.829, 5.62, 21.579], [-10.404, 3.06, 21.579], [-14.68, 5.62, 21.579], [-13.255, 3.06, 21.579], [-17.532, 5.62, 21.579], [-16.106, 3.06, 21.579], [-20.383, 5.62, 21.579], [-18.957, 3.06, 21.579], [-23.234, 5.62, 21.579], [-21.809, 3.06, 21.579], [-11.829, 7.327, 23.946], [-10.404, 4.767, 23.946], [-14.68, 7.327, 23.946], [-13.255, 4.767, 23.946], [-17.532, 7.327, 23.946], [-16.106, 4.767, 23.946], [-20.383, 7.327, 23.946], [-18.957, 4.767, 23.946], [-23.234, 7.327, 23.946], [-21.809, 4.767, 23.946]]}, "run_times": ["search of a film's placings with PET-MAD (130 atoms): 68 s on 16 vCPUs (AMD EPYC).", "r²SCAN+rVV10 relaxation of a slab, 5 runs (40 to 130 atoms): 57 to 277 s each on 16 vCPUs (AMD EPYC, Intel Xeon).", "r²SCAN+rVV10 levels of a slab (130 atoms): 229 s on 16 vCPUs (Intel Xeon)."]}